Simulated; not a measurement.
{"property": "XPS core-level shifts at a defect", "host": "4H-SiC", "formula": "SiC", "space_group": "P6_3mc", "defect": "Al on a site of Si next to N on a site of C", "symbol": "Al_Si–N_C(0)", "charge": 0, "series": ["Core-level shifts of Al in 4H-SiC", "Core-level shifts of N in 4H-SiC", "Core-level shifts of the host's atoms around a guest on a site of Si next to N on a site of C in 4H-SiC"], "method": "Every value is calculated by DFT, and not measured, in the plane-wave PAW program VASP 6.6.1. The cell has 160 sites, on a lattice from r²SCAN in our DFT code, with one mean-value k-point, a cutoff of 410 eV and the PAW files Al_GW, C, N and Si_GW. The start is the lowest state of this charge in an earlier search of many sites, shapes and spins, in r²SCAN and HSE06. Its relaxation is in the meta-GGA r²SCAN, as a closed shell. That state's bonds, charges and core levels are used to choose at most three atoms, within 5.5 Å of the defect. On that structure, r²SCAN, the screened hybrid HSE06 and the GGA PBEsol give each one's binding energy as the difference of two total energies (ΔSCF), without and with a whole core hole. Its electron leaves the cell, the valence electrons relax, and the atoms and the other core electrons are held. The hole has no spin, and there is no spin–orbit coupling. Such an energy holds a constant of the PAW file, so only its shift is given, from a reference in the same supercell. Our own code aligns each cell with the perfect one by its far atoms' core levels, and takes out the potential of a charged defect's images, as Kumagai and Oba's point charges (Phys. Rev. B 89, 195205) in the crystal's calculated static permittivity. Bader charges are from critic2, with the smooth valence density summed in the whole density's basins, so they can differ from all-electron ones. The warm-ups start from neutral atoms' density, which in a charged cell draws a harmless warning from VASP's mixer (BRMIX).", "definitions": "A positive shift is to a higher binding energy. It's that between two peaks of one sample, with one Fermi level, in the limit of few defects. A defect that moves the Fermi level also moves all the peaks together, which isn't counted. A charged defect's own potential is counted, with no screening by free carriers or by a nearby defect of the other sign. The initial-state part is from the Kohn–Sham core level in the ground state, and the screening part is the rest, which is negative where the electrons screen the hole better than at the reference. The final state is the one that an SCF with a closed shell reached, and there are no satellites, widths or intensities. Few atoms lie beside a dilute defect, so a shift doesn't show that its peak could be seen. A small v is a vacancy.", "lab_check": "This method missed its lab check, whose mark was a mean miss of 25%. On 36 shifts of a host's atom with one or two known bonds changed, r²SCAN's mean miss was 0.63 eV, or 56% of the measured shifts' mean size (59% in HSE06 and 52% in PBEsol). Of the 34 that were measured at 0.3 eV or more, it gave 33 the right sign and 1 almost no shift, but it gave the smaller shift of Si–H in silicon the wrong sign. All are lines of O, C, Si, Ge or As, so no metal's line was checked, and none was measured at a lone defect in a bulk crystal. They are of the same bond at a surface, at an interface or in a film, where its strain, screening and charge differ. Our shift was too large in 13 of the 14 where our defect was charged (mostly O–H), and too small in 15 of the 22 where it was neutral. On 6 shifts between two forms of a guest, mostly in heavily doped or implanted samples, r²SCAN's mean miss was 2.55 eV (89%), with every sign right. Most of that miss is from two shifts in SiO₂ between forms of opposite charge, which it made about 2.5 times too large.", "known_error": "In our tests in r²SCAN, a cell about twice as large moved 35 shifts at 16 charged defects by a mean 0.02 eV (1.5% of their mean size) and at most 0.08, and 12 shifts at 6 neutral ones by a mean 0.04 eV (6%) and at most 0.15, at a deep defect in silicon. A cutoff of 600 eV with harder PAW files for the light elements moved 20 shifts by a mean 0.01 eV (0.7%). Like atoms' core levels in the perfect cells differ by up to 0.04 eV, and mostly by under 0.01, so a shift of under 0.1 eV means little. Searching 61 defects again, with three times the random moves, found a lower state at 7 of their 183 stable charges (4%).", "notes": ["In our tests on a few gas molecules, the frozen core of this PAW file for Al put two Al 2p shifts a mean 0.15 eV (12%) off all-electron ΔSCF's in PySCF."], "lines": [{"line": "Al 2p", "atom": "Al1", "which": "the defect's own Al", "neighbours_in_r²SCAN": "3 C at 1.96 to 1.97 Å and 1 N at 2.00 Å", "Bader_charge_in_r²SCAN_e": 2.31, "against": "the line of Al_Si(-1) in the same crystal", "shift_eV": {"r²SCAN": 1.08, "HSE06": 1.09, "PBEsol": 1.02}, "agreement_between_methods": "The three methods agree on the sign. They span 0.07 eV, or 7% of their mean size.", "parts_in_r²SCAN_eV": {"initial_state": 1.01, "screening": 0.07}, "alignment_and_images_included_in_r²SCAN_eV": 0.34, "reference_sites_in_r²SCAN": [{"neighbours": "4 C at 1.97 to 1.98 Å", "Bader_charge_e": 2.29}]}, {"line": "N 1s", "atom": "N2", "which": "the defect's own N", "neighbours_in_r²SCAN": "3 Si at 1.86 to 1.87 Å and 1 Al at 2.00 Å", "Bader_charge_in_r²SCAN_e": -2.33, "against": "the line of N_C(+1) in the same crystal", "shift_eV": {"r²SCAN": -0.83, "HSE06": -0.85, "PBEsol": -0.81}, "agreement_between_methods": "The three methods agree on the sign. They span 0.04 eV, or 5% of their mean size.", "parts_in_r²SCAN_eV": {"initial_state": -0.97, "screening": 0.14}, "alignment_and_images_included_in_r²SCAN_eV": -0.35, "reference_sites_in_r²SCAN": [{"neighbours": "4 Si at 1.91 to 1.92 Å", "Bader_charge_e": -2.29}]}, {"line": "C 1s", "atom": "C7", "which": "the C whose bonds the defect changes most, or one of several such, which is on or near a site of its own, 2.0 Å from the nearest part of the defect", "neighbours_in_r²SCAN": "3 Si at 1.84 to 1.86 Å and 1 Al at 1.96 Å", "Bader_charge_in_r²SCAN_e": -2.78, "against": "the line of C on the same kind of site in the perfect crystal", "shift_eV": {"r²SCAN": -0.61, "HSE06": -0.62, "PBEsol": -0.57}, "shift_from_the_mean_line_of_all_its_sites_eV": {"r²SCAN": -0.64, "HSE06": -0.64, "PBEsol": -0.6}, "agreement_between_methods": "The three methods agree on the sign. They span 0.05 eV, or 8% of their mean size.", "parts_in_r²SCAN_eV": {"initial_state": -0.64, "screening": 0.03}, "alignment_and_images_included_in_r²SCAN_eV": -0.01, "reference_sites_in_r²SCAN": [{"is_this_atom's": true, "share": 0.5, "neighbours": "4 Si at 1.88 to 1.90 Å", "Bader_charge_e": -2.73, "shift_from_the_mean_eV": -0.03}, {"share": 0.5, "neighbours": "4 Si at 1.89 Å", "Bader_charge_e": -2.73, "shift_from_the_mean_eV": 0.03}]}], "structure_in_r²SCAN": {"shape": "One Al lies on a 4-fold site of Si, with 3 C at 1.96 to 1.97 Å and 1 N at 2.00 Å. One N lies on a 4-fold site of C, with 3 Si at 1.86 to 1.87 Å and 1 Al at 2.00 Å. Those two atoms are 2.00 Å apart. The site of Si that holds Al is of kind 1 of 2, which has 4 C at 1.88 to 1.89 Å in the perfect crystal. The site of C that holds N is of kind 1 of 2, which has 4 Si at 1.88 to 1.90 Å in the perfect crystal.", "largest_force_eV_per_Å": 0.02, "triplet_above_the_closed_shell_at_this_structure_and_k_point_eV": 3.03, "nearest_and_most_shifted_atoms": {"columns": "atom, x, y and z (Å from the defect's middle), Bader charge (e), and initial-state shift (eV; Al 2p, C 1s, N 1s and Si 2p) from its own site in the perfect crystal, or for one of the defect's own atoms from its reference", "rows": ["Al1 0.000 0.945 0.328 +2.31 +1.01", "N2 0.000 -0.945 -0.327 -2.33 -0.97", "Si3 1.544 -1.752 0.327 +2.79 +0.60", "Si4 -1.543 -1.753 0.327 +2.79 +0.61", "Si5 0.000 -0.862 -2.195 +2.78 +0.60", "C6 -1.611 1.849 -0.321 -2.78 -0.63", "C7 1.612 1.848 -0.320 -2.78 -0.64", "C8 0.000 0.920 2.293 -2.78 -0.60", "C9 1.533 -3.509 -0.291 -2.74 +0.11", "C10 -1.530 -3.513 -0.290 -2.74 +0.12", "C11 1.535 -1.736 -2.801 -2.74 +0.16", "C12 -1.535 -1.737 -2.801 -2.74 +0.16", "C13 -3.052 -0.841 -0.294 -2.73 +0.15", "C14 -1.524 -1.726 2.203 -2.73 +0.14", "C15 1.524 -1.725 2.204 -2.73 +0.14", "C16 3.055 -0.840 -0.293 -2.73 +0.14"]}, "references": {"Al_Si(-1)": "One Al lies on a 4-fold site of Si, with 4 C at 1.97 to 1.98 Å. The site of Si that holds Al is of kind 2 of 2, which has 4 C at 1.89 to 1.90 Å in the perfect crystal.", "N_C(+1)": "One N lies on a 4-fold site of C, with 4 Si at 1.91 to 1.92 Å. The site of C that holds N is of kind 1 of 2, which has 4 Si at 1.88 to 1.90 Å in the perfect crystal."}, "primitive_cell_Å": ["3.0779 0.0000 0.0000", "-1.5390 2.6655 0.0000", "0.0000 0.0000 10.0772"], "supercell_matrix": [[0, 4, 0], [2, -1, -1], [-5, -2, 0]], "nearest_image_Å": 12.3}, "run_times": ["r²SCAN relaxation in VASP, with core levels and a triplet's single point, 3 runs (160 atoms): 207 to 338 s each on 16 vCPUs (AMD EPYC, Intel Xeon).", "r²SCAN relaxation of the perfect cell in VASP, with core levels and Bader charges (160 atoms): 369 s on 16 vCPUs (AMD EPYC).", "r²SCAN single point in VASP, and its Bader charges in critic2, 4 runs (160 atoms): 228 to 369 s each on 16 vCPUs (AMD EPYC, Intel Xeon).", "r²SCAN single points without a core hole and with each, in VASP, from a semilocal warm-up, 4 runs (160 atoms): 234 to 752 s each on 16 vCPUs (AMD EPYC, Intel Xeon).", "HSE06 single point without a core hole, in VASP, from a semilocal warm-up, 4 runs (160 atoms): 435 to 800 s each on 16 vCPUs (AMD EPYC).", "HSE06 single point with a core hole, in VASP, from a semilocal warm-up, 7 runs (160 atoms): 548 to 755 s each on 16 vCPUs (AMD EPYC).", "PBEsol single points without a core hole and with each, in VASP, from a semilocal warm-up, 4 runs (160 atoms): 165 to 351 s each on 16 vCPUs (AMD EPYC, Intel Xeon).", "PBEsol single point without a core hole, in VASP, from a semilocal warm-up (160 atoms): 72 s on 16 vCPUs (AMD EPYC)."]}